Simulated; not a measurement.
{"material": "amorphous SiO₂/largely crystalline HfO₂ with an oxide layer of 50% Po and 50% Ta", "family": "dipole layers between amorphous silica and largely crystalline hafnia", "design": {"dopant": "Po", "codopant": "Ta", "share": 50}, "added_cations_1e14_per_cm2": {"Po": 3.63, "Ta": 3.63}, "method": "Learned potentials made this structure. NEP89 quenched the two films, and PET-MAD relaxed them, and then, with every mass set to 25 u, melted the middle of the stack at 5000 K, held it at 3200 K for 4.5 ps, cooled it to 1400 K in 9 ps and then to 100 K, and relaxed it. r²SCAN at 500 eV (PAW, Γ point, dipole correction) then relaxed it for up to 12 steps, towards 0.12 eV/Å. Atoms tagged 0 stayed where the potentials put them, and those tagged 2 moved as one body. The undoped stacks' and crystalline oxides' values were calculated beforehand in the DFT code, with the same PAW files. A threshold shift is the vacuum step of a blank, which is the same stack with a layer of HfO₂, less this stack's.", "check_against_measurements": "This method missed its check: for six elements, differences between mean shifts were 0.32 V off, where 0.25 was allowed and predicting no change gives 0.44. That supports a large change's direction, and not its size. The other quantities are unchecked. No measured shift was compared for Po.", "limits": "There is no silicon channel, gate metal or fixed charge, and the layer was put at the interface by hand. The potentials have no explicit long-range electrostatics. PET-MAD's energies favour large dipoles more than r²SCAN's do, so it probably exaggerates differences between layers. The slab's free faces can set its gap. The melt's height is fixed by an assumed volume for each oxide, which the added thickness mostly repeats.", "note": "This is one small glass. Its step scatters from glass to glass by 0.6 to 1.2 V, depending on the layer, so only the mean of many is a prediction. A state's shares are as the DFT code divides it among the atoms, and another division would give other shares.", "zero_of_the_shifts": "The blank only adds HfO₂ to HfO₂, which should shift nothing, yet its vacuum step lies 0.26 ± 0.05 V from that of the stack with no layer, for an unknown cause. So the zero of these shifts is unsure by about that much, and those from the blank were mostly more negative than the measured ones.", "threshold_shift_of_all_cells_V": {"mean": -0.796, "standard_error": 0.076, "cells": 125, "mean_from_the_stack_with_no_layer": -0.512}, "r2SCAN": {"vacuum_step_hafnia_less_silica_eV": 1.472, "slab_gap_eV": 1.182, "highest_filled_state_shares": {"O": 0.96, "Si": 0.0, "Hf": 0.04, "Po": 0.0, "Ta": 0.0}, "lowest_empty_state_shares": {"O": 0.49, "Si": 0.03, "Hf": 0.0, "Po": 0.46, "Ta": 0.02}, "threshold_shift_V": -2.868, "largest_force_left_eV_per_angstrom": 0.338, "dopants": {"Po": {"effective_coordination_number": 3.32, "oxygen_bond_angstrom": 2.039, "share_of_its_oxygens_on_Si": 0.46, "share_of_its_oxygens_on_Hf": 0.38}, "Ta": {"effective_coordination_number": 5.26, "oxygen_bond_angstrom": 1.958, "share_of_its_oxygens_on_Si": 0.05, "share_of_its_oxygens_on_Hf": 0.8}}, "Si_O_Si_bridges": 42, "oxygens_on_one_Si": 12, "O_O_bonds": 0}, "structure_from_the_learned_potentials": {"cell_angstrom": [10.5, 10.5, 30.0], "elements": "O O Si O Si O O O O O Si Si O O O O O O O Si O O Si O O O O O Si O O O O Si O Si O Si O O Si O O O Si O O O Si O Si Si Si Si Si O O O O O O O O O Si Si Si Si O Si O Si O O O Hf O O O O O O O Hf Hf O O O O O Hf Hf O O O O O O Hf Hf O O Hf O Hf O O Hf Hf O Hf Hf O O Hf O Hf O O Hf O O O O O O Hf O Hf O O Hf O O O Hf O Hf Hf O O Hf Hf O O O O Po O O O O O O Po O O Ta O O Ta O Po Ta O Ta O O Po O", "tags": "11101100100001111100010011001010101110101001101101000000001100000111111121221212111222211121221111211111122112211222122221212222112211121122211211111111111111111111111111", "positions_angstrom": [[3.012, 3.368, 11.715], [10.181, 4.31, 9.646], [1.261, 0.652, 9.362], [2.556, 7.418, 8.825], [3.085, 1.646, 11.68], [2.54, 1.323, 13.168], [2.048, 0.667, 7.998], [3.734, 3.728, 6.065], [1.298, 9.633, 9.937], [0.396, 8.59, 7.781], [4.088, 7.032, 8.475], [5.14, 9.681, 6.946], [4.251, 5.845, 7.388], [10.07, 3.084, 15.022], [1.93, 2.065, 16.544], [10.346, 1.898, 18.497], [0.349, 7.284, 10.154], [1.218, 5.669, 12.03], [7.866, 5.01, 7.676], [4.957, 4.532, 6.749], [5.914, 10.472, 8.148], [8.229, 10.468, 9.512], [1.022, 4.642, 8.638], [4.654, 8.32, 7.685], [8.912, 2.278, 10.78], [6.21, 9.209, 10.327], [7.579, 8.41, 7.976], [7.849, 2.363, 8.415], [2.928, 9.136, 16.005], [9.134, 9.117, 5.904], [6.302, 9.862, 12.829], [1.551, 3.405, 7.727], [7.432, 4.3, 10.006], [1.189, 8.236, 9.129], [4.493, 8.269, 11.828], [0.246, 7.006, 11.758], [5.342, 8.742, 18.687], [7.139, 3.821, 8.495], [3.837, 5.766, 11.795], [9.204, 5.132, 5.533], [2.56, 4.913, 11.315], [6.347, 9.361, 5.87], [3.873, 10.435, 6.273], [2.213, 4.937, 9.715], [3.042, 3.123, 16.092], [7.524, 7.031, 5.789], [6.486, 6.319, 11.982], [1.973, 1.514, 10.503], [2.306, 0.413, 6.415], [7.851, 5.799, 14.219], [7.704, 5.474, 6.127], [7.001, 9.549, 8.971], [0.225, 5.644, 5.92], [2.143, 3.384, 6.185], [7.676, 8.526, 6.351], [5.615, 3.677, 7.966], [6.231, 4.824, 5.721], [2.024, 1.841, 5.681], [5.026, 6.689, 9.74], [10.328, 1.239, 8.921], [0.423, 7.21, 5.464], [0.58, 5.734, 7.514], [1.295, 9.807, 5.749], [1.266, 4.502, 5.356], [0.193, 8.676, 6.189], [5.022, 6.785, 11.37], [8.896, 3.91, 10.62], [8.806, 1.458, 9.37], [8.706, 4.506, 12.115], [7.951, 5.897, 12.61], [5.562, 6.086, 18.855], [5.292, 9.693, 11.605], [9.132, 6.878, 22.81], [4.032, 0.75, 21.053], [7.382, 9.63, 24.583], [5.635, 8.341, 24.203], [7.421, 8.335, 19.919], [2.137, 4.358, 22.62], [3.85, 3.217, 20.736], [3.886, 1.948, 24.642], [4.175, 9.663, 15.13], [0.454, 0.774, 21.019], [10.353, 0.849, 13.194], [9.138, 3.099, 24.208], [0.384, 0.514, 23.109], [5.64, 4.349, 22.623], [0.388, 1.948, 24.637], [8.897, 6.157, 19.3], [3.646, 8.491, 20.499], [1.404, 9.661, 15.656], [9.133, 8.342, 24.202], [9.507, 8.182, 19.348], [3.88, 9.632, 24.578], [7.384, 7.19, 24.63], [3.895, 5.981, 20.923], [8.606, 9.427, 14.453], [2.435, 3.728, 14.693], [5.71, 0.686, 19.126], [7.384, 5.758, 23.103], [5.581, 2.092, 20.639], [8.504, 3.601, 19.494], [2.398, 1.084, 19.173], [5.547, 7.403, 20.37], [1.937, 4.034, 19.346], [1.959, 7.207, 20.411], [3.881, 7.192, 24.629], [3.884, 4.387, 24.575], [3.946, 4.687, 19.308], [9.291, 1.655, 20.375], [0.38, 9.633, 24.574], [3.882, 5.761, 23.103], [6.128, 9.805, 14.869], [7.403, 1.42, 21.101], [7.388, 1.946, 24.644], [3.885, 0.514, 23.115], [0.386, 4.388, 24.571], [10.416, 4.678, 19.52], [5.638, 9.6, 22.625], [2.135, 6.88, 22.805], [5.638, 3.096, 24.21], [2.137, 1.628, 22.821], [8.584, 10.475, 19.205], [5.634, 6.874, 22.813], [0.482, 8.48, 20.572], [2.132, 9.604, 22.62], [9.136, 4.353, 22.62], [2.137, 3.1, 24.206], [5.637, 1.625, 22.828], [1.961, 2.383, 20.702], [10.308, 4.325, 17.428], [9.135, 1.628, 22.824], [7.386, 0.511, 23.116], [0.114, 3.182, 20.864], [8.298, 8.376, 17.356], [6.522, 7.884, 15.361], [2.133, 8.344, 24.199], [0.541, 8.373, 12.623], [3.918, 10.108, 19.37], [0.383, 5.763, 23.098], [7.389, 4.386, 24.578], [9.128, 9.603, 22.623], [9.928, 9.227, 16.098], [1.231, 0.531, 17.636], [0.385, 7.192, 24.625], [6.946, 5.833, 20.9], [6.771, 10.367, 16.684], [9.812, 7.201, 15.696], [6.314, 3.046, 15.325], [2.911, 7.519, 16.017], [7.45, 5.5, 17.138], [9.11, 6.935, 12.076], [2.982, 6.46, 18.62], [0.614, 6.779, 18.629], [7.72, 2.693, 16.794], [0.944, 2.694, 13.538], [4.327, 0.563, 11.39], [6.591, 1.378, 14.397], [9.615, 2.666, 16.82], [0.624, 5.826, 21.021], [3.383, 4.381, 17.091], [6.993, 9.764, 18.444], [5.84, 3.619, 19.25], [1.788, 6.08, 17.011], [7.943, 6.819, 15.924], [4.503, 2.346, 15.981], [7.276, 5.083, 19.174], [9.949, 0.774, 16.338], [0.163, 9.304, 17.981], [9.37, 9.739, 12.618], [3.006, 9.796, 17.522]]}, "structure_after_r2SCAN": {"cell_angstrom": [10.5, 10.5, 30.0], "elements": "O O Si O Si O O O O O Si Si O O O O O O O Si O O Si O O O O O Si O O O O Si O Si O Si O O Si O O O Si O O O Si O Si Si Si Si Si O O O O O O O O O Si Si Si Si O Si O Si O O O Hf O O O O O O O Hf Hf O O O O O Hf Hf O O O O O O Hf Hf O O Hf O Hf O O Hf Hf O Hf Hf O O Hf O Hf O O Hf O O O O O O Hf O Hf O O Hf O O O Hf O Hf Hf O O Hf Hf O O O O Po O O O O O O Po O O Ta O O Ta O Po Ta O Ta O O Po O", "tags": "11101100100001111100010011001010101110101001101101000000001100000111111121221212111222211121221111211111122112211222122221212222112211121122211211111111111111111111111111", "positions_angstrom": [[3.013, 3.353, 11.731], [10.18, 4.29, 9.617], [1.285, 0.654, 9.382], [2.556, 7.418, 8.825], [3.099, 1.623, 11.74], [2.548, 1.33, 13.222], [2.048, 0.667, 7.998], [3.734, 3.728, 6.065], [1.294, 9.631, 9.931], [0.396, 8.59, 7.781], [4.088, 7.032, 8.475], [5.14, 9.681, 6.946], [4.251, 5.845, 7.388], [10.127, 2.877, 15.128], [2.455, 1.759, 16.476], [10.727, 1.651, 18.528], [0.355, 7.27, 10.136], [1.261, 5.685, 12.023], [7.866, 5.01, 7.676], [4.957, 4.532, 6.749], [5.914, 10.472, 8.148], [8.234, 10.469, 9.492], [1.022, 4.642, 8.638], [4.654, 8.32, 7.685], [8.888, 2.276, 10.773], [6.192, 9.205, 10.304], [7.579, 8.41, 7.976], [7.849, 2.363, 8.415], [3.208, 8.954, 15.961], [9.134, 9.117, 5.904], [6.438, 9.795, 12.788], [1.551, 3.405, 7.727], [7.43, 4.3, 9.999], [1.189, 8.236, 9.129], [4.532, 8.244, 11.852], [0.282, 7.022, 11.756], [5.67, 8.512, 18.694], [7.139, 3.821, 8.495], [3.89, 5.727, 11.771], [9.204, 5.132, 5.533], [2.587, 4.899, 11.319], [6.347, 9.361, 5.87], [3.873, 10.435, 6.273], [2.218, 4.926, 9.713], [3.4, 2.963, 16.014], [7.524, 7.031, 5.789], [6.538, 6.318, 11.954], [2.042, 1.484, 10.509], [2.306, 0.413, 6.415], [7.926, 5.701, 14.184], [7.704, 5.474, 6.127], [7.001, 9.549, 8.971], [0.225, 5.644, 5.92], [2.143, 3.384, 6.185], [7.676, 8.526, 6.351], [5.615, 3.677, 7.966], [6.231, 4.824, 5.721], [2.024, 1.841, 5.681], [5.032, 6.696, 9.734], [10.346, 1.245, 8.956], [0.423, 7.21, 5.464], [0.58, 5.734, 7.514], [1.295, 9.807, 5.749], [1.266, 4.502, 5.356], [0.193, 8.676, 6.189], [5.063, 6.773, 11.372], [8.9, 3.901, 10.604], [8.812, 1.459, 9.372], [8.749, 4.502, 12.084], [8.003, 5.889, 12.6], [5.907, 5.874, 18.821], [5.337, 9.67, 11.647], [9.449, 6.562, 22.775], [4.358, 0.488, 21.031], [7.699, 9.314, 24.549], [5.952, 8.026, 24.169], [7.749, 8.108, 19.885], [2.454, 4.042, 22.585], [4.149, 2.965, 20.689], [4.203, 1.632, 24.608], [4.432, 9.554, 15.097], [0.781, 0.55, 20.987], [10.456, 0.919, 12.952], [9.456, 2.783, 24.173], [0.701, 0.198, 23.075], [5.957, 4.034, 22.588], [0.705, 1.632, 24.602], [9.223, 5.922, 19.246], [3.99, 8.241, 20.493], [1.684, 9.49, 15.596], [9.45, 8.026, 24.168], [9.836, 7.967, 19.288], [4.196, 9.316, 24.543], [7.7, 6.874, 24.596], [4.246, 5.721, 20.898], [8.837, 9.474, 14.429], [2.509, 3.684, 14.798], [6.003, 0.477, 19.11], [7.701, 5.443, 23.069], [5.88, 1.863, 20.679], [8.908, 3.316, 19.113], [2.717, 0.848, 19.171], [5.887, 7.165, 20.392], [2.271, 3.819, 19.302], [2.291, 6.99, 20.443], [4.198, 6.876, 24.595], [4.201, 4.071, 24.541], [4.28, 4.443, 19.294], [9.616, 1.423, 20.4], [0.697, 9.317, 24.54], [4.2, 5.445, 23.069], [6.389, 9.767, 14.88], [7.722, 1.218, 21.058], [7.705, 1.63, 24.61], [4.202, 0.198, 23.081], [0.703, 4.073, 24.536], [10.776, 4.478, 19.454], [5.955, 9.284, 22.59], [2.452, 6.564, 22.771], [5.956, 2.78, 24.176], [2.454, 1.312, 22.787], [8.905, 10.247, 19.192], [5.951, 6.558, 22.779], [0.814, 8.264, 20.491], [2.449, 9.288, 22.585], [9.453, 4.037, 22.586], [2.454, 2.784, 24.171], [5.954, 1.309, 22.794], [2.253, 2.167, 20.718], [10.758, 4.079, 17.342], [9.452, 1.313, 22.789], [7.703, 0.195, 23.082], [0.4, 2.979, 20.8], [8.567, 8.2, 17.311], [6.784, 7.835, 15.286], [2.45, 8.028, 24.164], [0.593, 8.411, 12.565], [4.221, 9.869, 19.362], [0.7, 5.447, 23.063], [7.706, 4.07, 24.544], [9.445, 9.288, 22.589], [10.213, 9.12, 16.054], [1.59, 0.36, 17.594], [0.702, 6.877, 24.591], [7.296, 5.551, 20.849], [7.042, 10.219, 16.695], [9.987, 7.136, 15.496], [6.772, 2.954, 15.162], [3.176, 7.338, 15.942], [7.748, 5.348, 17.057], [9.158, 6.93, 12.073], [3.335, 6.258, 18.622], [0.941, 6.55, 18.544], [7.858, 2.523, 16.81], [1.0, 2.726, 13.689], [4.362, 0.55, 11.469], [7.047, 1.255, 14.307], [9.776, 2.488, 17.051], [0.953, 5.596, 20.973], [3.764, 4.145, 17.087], [7.272, 9.587, 18.464], [6.201, 3.4, 19.298], [2.181, 5.871, 17.024], [8.17, 6.751, 15.903], [4.867, 2.347, 15.566], [7.58, 4.871, 19.098], [10.26, 0.674, 16.357], [0.464, 9.105, 17.9], [9.46, 9.787, 12.598], [3.302, 9.542, 17.5]]}, "run_times": ["melt and quench of 2 cells with the learned potential PET-MAD, 64 runs (170 atoms): 2,126 to 9,686 s each on 4 vCPUs (AMD EPYC, Intel Xeon).", "r²SCAN relaxation, 126 runs (170 atoms): 477 to 2,727 s each on 16 vCPUs (AMD EPYC, Intel Xeon).", "HSE06 single point, 4 runs (170 atoms): 732 to 1,342 s each on 16 vCPUs (AMD EPYC, Intel Xeon)."]}